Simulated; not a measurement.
{"material": "Pnnm NiSb₂(101) on Pnnm CuSe₂(101)", "family": "joints between two conductors", "design": {"substrate": "CuSe2", "film": "NiSb2", "fit": 1}, "method": "One abrupt interface between two stoichiometric slabs in vacuum, at 0 K, with the film strained to the substrate. Indices are on the axes of each space group's standard setting. Each crystal was relaxed beforehand in r²SCAN+rVV10 in VASP. The learned potential PET-MAD ranked its faces and endings, and with D3 chose the arrangement, and but for magnetic metals and some other magnets set the film's thinning and inner displacements and each slab's far face, which DFT holds as they are. r²SCAN+rVV10 in our DFT code (PAW, 480 eV, dipole correction) relaxed up to 6 Å on each side of the interface, and the same atoms of each slab alone, for up to three pairs of endings. The values are those of the pair with the highest work of separation less the cost of its two cuts, which is the potential's less what the bare slabs gain in DFT.", "check_against_measurements": {"summary": "The works were compared with published values for 30 pairs. The 6 pairs of solid elements, whose values rest on estimated surface energies, were 0.27 J/m² off (root mean square), but the 24 of a metal on a carbide, nitride or boride, mostly measured as liquid drops and then raised by 28% (the median by which the solid metals' calculated surface energies exceed their liquids' measured surface tensions), were 1.3 J/m² too high on average, and their differences hardly beat predicting none (1.15 against 1.26 J/m²). The work functions of 41 faces, nearly all of elements, were 0.31 eV off, and 0.11 eV too low on average. Works between other compounds, and the distance, are unchecked. About a fifth of the library was added after this comparison: most of its magnets, ordered alloys and semimetals, every crystal of over 24 atoms, and those with Pr, Nd or a noble gas.", "properties": {"work of separation": {"bar": "missed, with an error in a change of 1.18 J/m², against a bar of 0.45 and 1.44 for predicting no change", "least_change_taken_as_resolved": "1.45 J/m²"}, "contact potential": {"bar": "missed, with an error in a change of 0.41 eV, against a bar of 0.30 and 0.82 for predicting no change", "least_change_taken_as_resolved": "0.45 eV"}}}, "warnings": ["Nothing tests how far the two crystals would react in time, or whether this interface could be grown. Other faces, endings or oxygen contents can give very different values."], "substrate": {"formula": "CuSe2", "space_group": "Pnnm", "lattice_lengths_A": [5.006, 6.195, 3.737], "face": "(101)", "cells_in_the_ending": 1, "outer_planes_before_relaxing": "Se₂, Cu₂ at 0.6 Å, Se₂ at 1.1 Å, Se₂ at 3.0 Å", "on_the_relaxed_bare_face": "each element's outermost atom lies at a depth of 0.0 Å for Se and 0.8 Å for Cu", "bare_work_function_eV": 5.21}, "film": {"formula": "NiSb2", "space_group": "Pnnm", "lattice_lengths_A": [5.172, 6.294, 3.848], "face": "(101)", "cells_in_the_ending": 1, "outer_planes_before_relaxing": "Sb₂, Ni₂ at 0.7 Å, Sb₂ at 1.4 Å", "on_the_relaxed_bare_face": "each element's outermost atom lies at a depth of 0.0 Å for Sb and 0.8 Å for Ni", "note": "The lattice lengths are the unstrained crystal's, and the bare levels the strained film's.", "bare_work_function_eV": 4.72}, "fit": "1 cell of NiSb₂(101) on 1 of CuSe₂(101), with [010] along [010], in 38.7 Å² and 48 atoms; the film is strained by −1.6% and −3.1% in the plane and +1.9% along its normal", "values": {"work_of_separation_J_per_m2": 1.12, "shortest_distance_across_A": 2.46, "contact_potential_eV": -0.48}, "standard_errors": {}, "definitions": {"work_of_separation_J_per_m2": "The energy to part the interface into two relaxed slabs, with the film still strained.", "shortest_distance_across_A": "The shortest distance between an atom of the substrate and one of the film.", "contact_potential_eV": "The film's work function less the substrate's, on the bare faces that join."}, "search": ["the learned potential PET-MAD, with D3's dispersion, relaxed 32 placings, and has a work of separation of 1.28 J/m² for this one", "CuSe₂ ends, before relaxing and in one cell of its face, in Se₂, Cu₂ at 0.6 Å, Se₂ at 1.1 Å, Se₂ at 3.0 Å", "NiSb₂ ends, before relaxing and in one cell of its face, in Sb₂, Ni₂ at 0.7 Å, Sb₂ at 1.4 Å"], "other_endings": [], "bonding": "shortest distance across 2.46 Å (Ni–Se, the film's atom first); contacts within 1.17 times their covalent radii and 0.7 Å of both atoms' shortest: Ni–Se 5.2 per nm² at 2.46 Å, Sb–Cu 5.2 per nm² at 2.61–2.62 Å", "structure": {"cell_A": [[6.195, 0.0, 0.0], [0.0, 6.247, 0.0], [0.0, 0.0, 35.84]], "symbols": "Se Se Cu Cu Se Se Se Se Cu Cu Se Se Se Se Cu Cu Se Se Se Se Cu Cu Se Se Sb Sb Ni Ni Sb Sb Sb Sb Ni Ni Sb Sb Sb Sb Ni Ni Sb Sb Sb Sb Ni Ni Sb Sb", "substrate_atoms": 24, "positions_from_the_learned_potential_A": [[2.35, 5.9, 6.55], [0.74, 2.77, 6.55], [0.12, 0.47, 7.32], [2.97, 3.6, 7.32], [3.84, 1.19, 7.55], [5.45, 4.31, 7.55], [2.35, 3.69, 9.69], [0.75, 0.56, 9.69], [6.15, 4.45, 10.08], [3.14, 1.33, 10.09], [3.83, 5.2, 10.71], [5.47, 2.07, 10.71], [2.38, 1.45, 12.6], [0.72, 4.57, 12.59], [0.01, 2.21, 13.15], [3.09, 5.33, 13.16], [3.82, 2.94, 13.7], [5.48, 6.06, 13.7], [2.39, 5.41, 15.59], [0.71, 2.29, 15.59], [0.03, 6.14, 16.06], [3.08, 3.02, 16.06], [3.85, 0.63, 16.8], [5.45, 3.75, 16.8], [5.27, 1.37, 29.29], [4.04, 4.49, 29.29], [3.16, 0.39, 28.4], [6.15, 3.51, 28.4], [0.84, 5.82, 27.94], [2.27, 2.69, 27.94], [5.32, 3.41, 26.11], [3.99, 0.29, 26.1], [3.09, 2.54, 25.45], [0.02, 5.66, 25.45], [0.88, 1.66, 24.7], [2.23, 4.79, 24.7], [5.34, 5.61, 23.03], [3.96, 2.49, 23.03], [3.1, 4.76, 22.3], [0.0, 1.63, 22.3], [0.88, 3.88, 21.55], [2.23, 0.76, 21.55], [5.31, 1.64, 19.92], [3.99, 4.76, 19.92], [3.1, 0.75, 19.12], [6.19, 3.88, 19.12], [0.85, 6.16, 18.53], [2.26, 3.03, 18.54]], "relaxed_positions_A": [[2.35, 5.9, 6.55], [0.74, 2.77, 6.55], [0.12, 0.47, 7.32], [2.97, 3.6, 7.32], [3.84, 1.19, 7.55], [5.45, 4.31, 7.55], [2.35, 3.69, 9.69], [0.75, 0.56, 9.69], [6.15, 4.45, 10.08], [3.14, 1.33, 10.09], [3.83, 5.2, 10.71], [5.47, 2.07, 10.71], [2.38, 1.45, 12.59], [0.72, 4.57, 12.59], [0.0, 2.21, 13.15], [3.1, 5.33, 13.15], [3.81, 2.95, 13.7], [5.49, 6.07, 13.7], [2.41, 5.42, 15.59], [0.69, 2.3, 15.59], [0.02, 6.15, 16.05], [3.08, 3.03, 16.05], [3.84, 0.67, 16.81], [5.46, 3.79, 16.81], [5.26, 1.39, 29.3], [4.04, 4.5, 29.3], [3.16, 0.4, 28.41], [6.15, 3.53, 28.41], [0.84, 5.83, 27.95], [2.27, 2.71, 27.95], [5.32, 3.43, 26.11], [3.98, 0.3, 26.11], [3.09, 2.55, 25.45], [0.02, 5.68, 25.45], [0.88, 1.68, 24.71], [2.23, 4.8, 24.71], [5.33, 5.61, 23.04], [3.97, 2.49, 23.04], [3.1, 4.76, 22.31], [0.0, 1.63, 22.31], [0.88, 3.89, 21.56], [2.22, 0.77, 21.56], [5.32, 1.63, 19.92], [3.98, 4.75, 19.92], [3.1, 0.75, 19.16], [6.2, 3.87, 19.16], [0.85, 6.14, 18.53], [2.25, 3.02, 18.53]], "largest_force_eV_per_A": 0.018}, "run_times": ["structure search with the learned potential PET-MAD and D3 (48 atoms): 180 s on 16 vCPUs (AMD EPYC).", "r²SCAN+rVV10 relaxation of a slab in our DFT code, 3 runs (24 to 48 atoms): 56 to 164 s each on 16 vCPUs (Intel Xeon).", "r²SCAN+rVV10 single point of a slab in our DFT code, 3 runs (24 to 48 atoms): 61 to 159 s each on 16 vCPUs (Intel Xeon)."]}